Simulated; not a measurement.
{"formula": "Sr4Ru2O9", "space_group": "P321", "property": "relaxed structure and formation energy", "method": {"name": "r²SCAN", "program": "dft", "known_error": "On oxides and halides in our tests, it missed measured formation enthalpies by 0.07 eV per atom and volumes by 1% on average. Its competing phases and elements may have used any of our builds. Put on one zero, their energies agreed within 0.13 meV per atom in nine of ten, but about one magnetic run in fifty ended in another state."}, "notes": ["A learned potential took the relaxation's first steps, and DFT finished it. No distortion of lower symmetry was looked for, except any that an order of spins or orbitals brings, so the crystal may be unstable against one.", "The hull is built from a list of measured and predicted phases of these elements, in the same method. Most of those were relaxed by a learned potential and then loosely by DFT, which in a few left the potential's cell as it was.", "In our tests the cohesive energies of 22 transition metals missed by 0.4 eV per atom on average, and a compound carries its elements' errors in proportion.", "A label such as Sr1 counts that element's sites, in the structure's order.", "The formation energy is relative to fcc Sr (ferromagnetic in r²SCAN, unlike the real metal; the moments lower that metal by about 8 meV per Sr atom), hcp Ru and O₂ molecules.", "Our list of phases has no other structure of this formula, so none was compared.", "The relaxed crystal is itself among the listed phases, one from the Materials Project.", "The calculation leaves out spin–orbit coupling, which is strong on Ru, and can change or remove the moments, and with them the order and any gap.", "r²SCAN can choose the wrong magnetic order, or give one to a crystal that really has none."], "caution": "Some of these results are doubtful; see the notes after them.", "values": {"formation_energy_eV_per_atom": -2.319, "energy_above_hull_meV_per_atom": 0, "cohesive_energy_eV_per_atom": 5.34, "band_gap_eV": 1.45, "gap_is_direct": false, "least_direct_gap_eV": 1.48, "density_g_per_cm3": 5.3, "volume_Å3_per_atom": 14.54, "magnetic_order": "antiferromagnetic", "kind_of_order_is_decided_in_this_method": true, "net_moment_μB_per_formula_unit": 0.0, "dimensions_of_bonding": 3, "is_polar": false, "nearest_neighbours_Å": {"Ru–O": 1.85, "Sr–O": 2.45}, "neighbours": {"Sr1": "10 O at 2.63 to 3.03 Å", "Sr2": "8 O at 2.46 to 2.83 Å", "Sr3": "9 O at 2.45 to 2.80 Å", "Ru1 and Ru3": "6 O at 1.88 to 2.08 Å [RuO₆ octahedron, uneven bonds, angles 79 to 100°]", "Ru2": "6 O (3 at 1.85 and 3 at 2.10 Å) [RuO₆ octahedron, uneven bonds, angles 80 to 98°]", "O1 and O3": "2 Ru at 2.04 to 2.10 Å (83 to 86° apart) and 4 Sr at 2.60 to 2.80 Å", "O2, O4 and O5": "1 Ru at 1.85 to 1.89 Å and 4 Sr at 2.45 to 3.03 Å"}, "shortest_distances_of_other_pairs_Å": {"Ru–Ru": 2.77, "Sr–Ru": 3.22, "Sr–Sr": 3.62}, "lowest_mixture_of_other_formulas": [{"formula": "Sr3RuO6", "space_group": "P1", "share_of_atoms": 0.4, "formation_energy_eV_per_atom": -2.356, "structure_is_by_analogy": true}, {"formula": "Sr5Ru4O15", "space_group": "P-3c1", "share_of_atoms": 0.32, "formation_energy_eV_per_atom": -2.084, "structure_is_by_analogy": true}, {"formula": "Sr2RuO4", "space_group": "Cmce", "share_of_atoms": 0.28, "formation_energy_eV_per_atom": -2.356, "structure_is_by_analogy": true}], "energy_above_that_mixture_meV_per_atom": -50}, "structure": {"cell": {"a": 9.653, "c": 8.107}, "sites": [["Sr", "3e", 0.3239, 0, 0], ["Sr", "3f", 0.3491, 0, 0.5], ["Sr", "6g", 0.018, 0.6819, 0.2466], ["Ru", "2c", 0, 0, 0.1717], ["Ru", "2d", "1/3", "2/3", 0.0728], ["Ru", "2d", "1/3", "2/3", 0.4146], ["O", "3e", 0.8456, 0, 0], ["O", "6g", 0.0096, 0.177, 0.7189], ["O", "6g", 0.1623, 0.5155, 0.2456], ["O", "6g", 0.1754, 0.684, 0.961], ["O", "6g", 0.1739, 0.6871, 0.5273]], "relaxed_in": "r²SCAN", "before_relaxation": {"source": "a calculated one from the Materials Project", "space_group": "P321", "cell": {"a": 9.679, "c": 8.032}, "sites": [["Sr", "3e", 0.3276, 0, 0], ["Sr", "3f", 0.3458, 0, 0.5], ["Sr", "6g", 0.0128, 0.6792, 0.2481], ["Ru", "2c", 0, 0, 0.1555], ["Ru", "2d", "1/3", "2/3", 0.088], ["Ru", "2d", "1/3", "2/3", 0.4014], ["O", "3e", 0.8349, 0, 0], ["O", "6g", 0.0103, 0.1735, 0.724], ["O", "6g", 0.1523, 0.5078, 0.2463], ["O", "6g", 0.1774, 0.6816, 0.9679], ["O", "6g", 0.1766, 0.6881, 0.5224]]}}, "notes_on_the_results": {"notes": ["Through its 10 O, Sr1 shares faces with 6 Sr and 4 Ru, edges with 2 Sr, and corners with 6 Sr and 2 Ru. Through its 8 O, Sr2 shares faces with 4 Sr and 2 Ru, edges with 4 Sr, and corners with 4 Sr and 4 Ru. Through its 9 O, Sr3 shares faces with 6 Sr and 3 Ru, edges with 2 Sr, and corners with 4 Sr and 3 Ru. Through its 6 O, each Ru shares faces with 6 Sr and 1 Ru, and corners with 6 Sr.", "The band gap is indirect, from M to Γ. The least direct gap lies at Γ.", "Without a U, the gap in r²SCAN of a compound with moments on an open d shell can be several times too narrow."]}, "run_times": {"relaxation_and_ground_state": ["The learned potential PET-MAD, first guess at the structure, which DFT may not use (45 atoms): 18 s on 4 vCPUs (AMD EPYC).", "r²SCAN single point, 50 runs: from 20 s (45 atoms, 36 k-points, spin-polarised, light settings) to 1.9 min (90 atoms, 24 k-points, spin-polarised, light settings) on 16 vCPUs, summing to 44 min.", "r²SCAN relaxation, 3 runs (45 atoms, spin-polarised): from 51 s (18 k-points, 7 steps) to 2.8 min (36 k-points, 9 steps) on 16 vCPUs, summing to 4.9 min.", "r²SCAN single point, 2 runs (45 atoms, spin-polarised): 54 s (18 k-points) and 1.8 min (80 k-points) on 4 vCPUs (Intel Xeon 6975P-C).", "r²SCAN relaxation (45 atoms, 36 k-points, spin-polarised, 5 steps): 1.9 min on 4 vCPUs (Intel Xeon 6975P-C).", "r²SCAN single point with band energies, 2 runs (45 atoms, 80 k-points, spin-polarised): 2.5 min (bands at 48 k-points) and 2.6 min (bands at 50 k-points) on 16 vCPUs.", "Together these used 15 vCPU-hours."]}}